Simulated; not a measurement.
{"formula": "BaYCo4P4", "space_group": "P4/mmm", "property": "Bader charges", "method": {"name": "r²SCAN, with Bader's analysis of the density", "program": "our DFT code", "known_error": "In our tests on over 100 crystals, our DFT code's and VASP's mean charges of an element differed by 0.01 e in the median, and by about 0.3 e at most, in perchlorates, where our DFT code's match a calculation with all the electrons."}, "notes": ["Sites are numbered by element in the order of the structure's list, and are given only where an element's atoms differ by 0.05 e or more.", "A Bader charge is not an oxidation state: in a salt it's usually smaller, and in an alloy it also counts how the atoms share the space.", "Our own script averages the atoms' charges, and gives any maximum of the density on a bond between two like atoms of a non-metal or metalloid to those atoms.", "Electrons between the atoms, as in an electride, count as an atom's unless the density has a maximum there.", "The remaining notes are on the crystal's structure and ground state.", "r²SCAN puts the magnetic metals Cr, Fe and Co too low in energy beside many of their compounds, so one that has been made can seem unstable, most of all where that element is among its competing phases.", "r²SCAN can give a metal moments that are too large, or that the real one lacks, and can choose the wrong order."], "caution": "The crystal's structure or ground state is in some doubt; see the notes after the results.", "values": {"mean_charges_e": {"Ba": 1.3, "Y": 1.72, "Co": 0.07, "P": -0.83}, "charges_of_unlike_sites_e": {"P1": -0.8, "P2": -0.86}, "mean_basin_volumes_Å3": {"Ba": 24.9, "Y": 13.8, "Co": 11.6, "P": 18.4}}, "structure": {"cell": {"a": 3.825, "c": 10.856}, "sites": [["Ba", "1a", 0, 0, 0], ["Y", "1d", 0.5, 0.5, 0.5], ["Co", "4i", 0, 0.5, 0.2841], ["P", "2g", 0, 0, 0.3842], ["P", "2h", 0.5, 0.5, 0.1809]], "relaxed_in": "r²SCAN", "starting_structure": "a calculated one, made by putting other elements into a structure from the Materials Project or the Crystallography Open Database and relaxing it with the learned potential PET-OMat"}, "ground_state": {"method": "r²SCAN", "program": "our DFT code", "energy_above_hull_meV_per_atom": 15, "magnetic_order": "ferromagnetic", "kind_of_order_is_decided_in_this_method": false}, "notes_on_the_results": {"notes": ["The remaining notes are on the crystal's structure and ground state.", "The magnetic order is undecided, since the lowest states are too close to rank with confidence."]}, "run_times": {"this_property": ["Our DFT code, r²SCAN single point with Bader charges (10 atoms, 800 k-points, spin-polarised): 36 s on 16 vCPUs (AMD EPYC)."]}}